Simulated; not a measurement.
{"formula": "Fr2ZnGe", "space_group": "Cmcm", "property": "electric field gradients and quadrupole couplings", "method": {"name": "r²SCAN", "program": "dft", "known_error": "In our tests on 74 crystals, 83 quadrupole couplings of various elements lay typically 10% from the measured ones, and within 25% four times in five, though small ones can be far off."}, "notes": ["The gradients are for atoms at rest. Vzz is the tensor's principal value of largest size. A coupling is the size of eQVzz/h, for the isotope's tabulated quadrupole moment Q (Stone, IAEA, INDC(NDS)-0833, 2021).", "We haven't compared a gradient at Fr with measurement, so the known error doesn't cover it.", "The values leave out spin–orbit coupling.", "The remaining notes are on the crystal's structure and ground state.", "Nearly all the compounds of Fr from which the hull is built are copies of like elements' compounds, so a missing competing phase is likelier than usual."], "caution": "The crystal's structure or ground state is in some doubt; see the notes after the results.", "structure": {"cell": {"a": 11.947, "b": 7.991, "c": 6.844}, "sites": [["Fr", "8g", 0.1666, 0.3455, 0.25], ["Zn", "4a", 0, 0, 0], ["Ge", "4c", 0, 0.7888, 0.25]], "relaxed_in": "r²SCAN", "starting_structure": "a guess, made by putting other elements into another crystal's structure, with its cell estimated from like compounds, by learned potentials and a fit to DFT's volumes"}, "values": {"sites": {"Fr": {"Vzz_1e21_V_per_m2": -11.7, "asymmetry": 0.22}, "Zn": {"Vzz_1e21_V_per_m2": -13.8, "asymmetry": 0.35, "Vzz_axis": "towards a neighbouring Ge", "isotope": "67Zn", "quadrupole_coupling_size_MHz": 40.8, "highest_NQR_line_MHz": 12.0}, "Ge": {"Vzz_1e21_V_per_m2": -1.74, "asymmetry": 0.3, "isotope": "73Ge", "quadrupole_coupling_size_MHz": 8.23, "highest_NQR_line_MHz": 1.36}}}, "ground_state": {"method": "r²SCAN", "program": "dft", "energy_above_hull_meV_per_atom": 0, "magnetic_order": "none"}, "notes_on_the_results": {"notes": ["The remaining notes are on the crystal's structure and ground state.", "In r²SCAN, a gap as narrow as this crystal's is often half the real one, or less."]}, "run_times": {"this_property": ["r²SCAN single point with electric field gradients (8 atoms, 128 k-points): 32 s on 4 vCPUs (Intel Xeon)."]}}